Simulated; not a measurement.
{"formula": "BaGa2Te4", "space_group": "I422", "property": "band gap", "method": {"name": "HSE06, without phonons or spin–orbit coupling, but for the values that name the coupling", "program": "our DFT code", "known_error": "In our tests on 150 semiconductors to which it gave 1 to 4 eV, HSE06 missed the measured gap by 0.3 eV on average, and was up to about 1 eV too narrow in ionic ones."}, "notes": ["The change that spin–orbit coupling makes to the gap is from HSE06 made self-consistent with it.", "In our tests on 16 gaps under 4 eV, HSE06 with the coupling was 0.2 eV narrower than measured on average, and it can be 1 eV narrower in an ionic crystal.", "Coordinates of k are in the reciprocal axes of the conventional cell."], "caution": "The crystal's structure or ground state is in some doubt; see the notes after the results.", "structure": {"cell": {"a": 8.509, "c": 6.719}, "sites": [["Ba", "2a", 0, 0, 0], ["Ga", "4c", 0, 0.5, 0], ["Te", "8j", 0.1691, 0.6691, 0.25]], "relaxed_in": "r²SCAN+rVV10", "starting_structure": "a calculated one from the Materials Project"}, "values": {"band_gap_eV": 1.13, "gap_type": "indirect", "valence_top_at": "Γ", "conduction_bottom_at": "zone-boundary point k = (1, 0, 0)", "least_direct_gap_eV": 1.54, "least_direct_gap_at": "zone-boundary point k = (1, 0, 0)", "band_gap_with_spin_orbit_eV": 0.89, "least_direct_gap_with_spin_orbit_eV": 1.52}, "ground_state": {"method": "r²SCAN+rVV10", "program": "our DFT code", "energy_above_hull_meV_per_atom": 7, "band_gap_eV": 0.76, "band_gap_with_spin_orbit_eV": 0.53, "magnetic_order": "none"}, "repeats": [{"of": "relaxation and ground state", "report": ["VASP relaxed BaGa₂Te₄ again in r²SCAN+rVV10, from our DFT code's structure but with its own starting spins, with VASP's own PAW files and energies of the elements. Our DFT code's values are in brackets.", "It has space group I422, with a = 8.522 Å (8.509 Å), c = 6.743 Å (6.719 Å), and no atom shifted by more than 0.005 Å within the cell.", "Formation energy: −0.922 eV per atom (−0.925).", "Volume: 34.98 Å³ per atom (34.75).", "Gap in HSE06: 1.16 eV (1.13).", "Gap in r²SCAN+rVV10: 0.79 eV (0.76).", "For the gap, VASP ran HSE06 on a coarse k-mesh. Its gap is corrected by the change in our DFT code's from that mesh to the ground state's, which is under 0.01 eV."], "run_times": {"this_calculation": ["The learned potential PET-OMat, finite-difference Hessian to precondition DFT's relaxation (7 atoms): 11 s on 4 vCPUs (AMD EPYC).", "Our DFT code, HSE06 single point with band energies (7 atoms, 3×3×3 k-mesh, bands at 2 k-points): 12 s on 16 vCPUs (AMD EPYC)."]}}], "notes_on_the_results": {"notes": ["The remaining notes are on the crystal's structure and ground state.", "The crystal lies 7 meV per atom above another structure of this formula, one built by analogy with a form of BaAl₂Te₄, in space group P4/nbm."]}, "run_times": {"this_property": ["Our DFT code, HSE06 single point with band energies, 2 runs (7 atoms): 17 s (3×3×3 k-mesh, bands at 1 k-point) and 34 s (4×4×4 k-mesh, bands at 2 k-points) on 16 vCPUs.", "Our DFT code, HSE06+SOC single point with band energies (7 atoms, 3×3×3 k-mesh, bands at 1 k-point): 75 s on 16 vCPUs (AMD EPYC).", "Together these used 34 vCPU-minutes."]}}